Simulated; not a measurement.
{"formula": "SnS", "space_group": "Pnma", "property": "sound speeds, the Debye temperature, and rough estimates of the thermal conductivity", "method": {"name": "Christoffel's equation for sound, starting from the crystal as relaxed in r²SCAN", "program": "VASP 6.6.1", "run_in": "r²SCAN", "by_quantity": ["Debye temperature, longitudinal speed of sound, transverse speed of sound: r²SCAN, from the elastic constants"], "in_general": "The elastic constants, from strained cells in the ground state's own method, give the speeds and the Debye temperature. Cahill's model gives the conductivity of a glass, and Slack's formula a rough one for the crystal, with no scattering calculated and the anharmonicity guessed from Poisson's ratio. In our test on 51 measured crystals, with r²SCAN's elastic constants, Slack's was typically off by a factor of 2.6, either way. The ground state's own program gives the stresses. Our own scripts fit the elastic constants to them, and apply the published formulas.", "caveats": ["r²SCAN has no long-range dispersion forces, so any speed that rests on contacts between neutral layers, chains or molecules is unsure."]}, "notes": ["r²SCAN has no long-range dispersion forces, so any speed that rests on contacts between neutral layers, chains or molecules is unsure."], "structure": {"cell": {"a": 11.337, "b": 3.96, "c": 4.554}, "sites": [["Sn", "4c", 0.1206, 0.25, 0.1365], ["S", "4c", 0.3481, 0.25, 0.0133]], "relaxed_in": "r²SCAN", "starting_structure": "a measured one from the Crystallography Open Database"}, "values": {"longitudinal_sound_speed_of_a_polycrystal_in_km/s": 3.14, "shear_sound_speed_of_a_polycrystal_in_km/s": 1.91, "Debye_mean_of_the_sound_speeds_in_km/s": 2.06, "highest_sound_speed_in_any_direction_in_km/s": 4.04, "lowest_sound_speed_in_any_direction_in_km/s": 1.26, "acoustic_impedance_of_a_polycrystal_in_MRayl": 15.4, "Debye_temperature_from_the_elastic_constants_in_K": 208, "least_lattice_thermal_conductivity_at_300_K_by_Cahill's_model_in_W/(m_K)": 0.43, "lattice_thermal_conductivity_at_300_K_by_Slack's_formula_in_W/(m_K)": 3.2}, "notes_on_the_results": {"notes": ["Sound, from the elastic constants by VASP's r²SCAN: in a polycrystal 3.14 km/s lengthwise and 1.91 in shear, from a bulk modulus of 24.4 GPa, a shear modulus of 17.9 GPa and a density of 4.90 g/cm³. Its acoustic impedance is 15.4 MRayl.", "The three waves' speeds in km/s are 2.74, 2.13 and 2.05 along a; 3.98, 2.53 and 2.13 along b; 2.53, 2.35 and 2.05 along c. Over all directions they range from 1.26 to 4.04.", "Debye temperature: 208 K, from a mean speed of 2.06 km/s, which is over the single crystal's directions and weights the slowest waves most.", "Cahill's model gives 0.43 W/(m K) at 300 K for the conductivity that its lattice would have as a glass, which is roughly the least that it could have.", "Slack's formula gives 3.2 W/(m K) at 300 K, for 8 atoms in the primitive cell and a Grüneisen parameter of 1.31, which is only guessed from Poisson's ratio, 0.21. No scattering of phonons was calculated."]}, "run_times": {"this_calculation": ["The learned potential PET-OMat, finite-difference Hessian to precondition DFT's relaxation, 7 runs (8 atoms): 9 to 11 s each on 4 vCPUs (Intel Xeon), summing to 71 s.", "VASP, r²SCAN relaxation in a fixed cell for the elastic constants, 7 runs (8 atoms, 100 k-points): from 2.3 min (2 steps) to 8.6 min (6 steps) on 16 vCPUs, summing to 33 min.", "Together these used 8.9 vCPU-hours."]}}